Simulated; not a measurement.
{"formula": "Rb2NaTmCl6", "space_group": "Fm-3m", "property": "electronic permittivity and Born charges", "method": {"name": "HSE06 perturbation theory, with the ions held, on the structure from r²SCAN+rVV10", "program": "our DFT code", "known_error": "In our tests of HSE06 on 19 crystals without moments, the electronic permittivity was typically 2% from the measured one, and at worst 35% too low, but no tested crystal had 4f in the core."}, "notes": ["The indices and the reflectance, at normal incidence, hold well below the gap and above the vibrations, and the polarisability is by Clausius and Mossotti's relation.", "Tensors have x along a and y in the plane of a and b, and a Born tensor is that of the atom at its site's listed position, with a row for each direction of the field.", "The remaining notes are on the crystal's structure and ground state.", "A real form can lie above another if it is made at high pressure or temperature. DFT can also misrank two forms, as r²SCAN puts rutile above anatase, and hcp Co above bcc.", "Tm is calculated as trivalent, with its 4f electrons held in the core, so their moment and levels are left out. Its PAW file is pslibrary's, regenerated with an added f projector that was set by agreement with VASP.", "Tm's empty 4f level may really lie below the conduction band, and narrow the gap.", "The gap in r²SCAN+rVV10 is usually too narrow, unless a real 4f level lies inside it."], "caution": "Some of these results are doubtful; see the notes after them.", "structure": {"cell": {"a": 10.459}, "sites": [["Rb", "8c", 0.25, 0.25, 0.25], ["Na", "4a", 0, 0, 0], ["Tm", "4b", 0.5, 0.5, 0.5], ["Cl", "24e", 0.2546, 0, 0]], "relaxed_in": "r²SCAN+rVV10", "starting_structure": "a measured one from the Crystallography Open Database"}, "values": {"electronic_permittivity": 2.56, "refractive_index": 1.6, "principal_refractive_indices": [1.599, 1.599, 1.599], "birefringence": 0.0, "reflectance_below_the_gap": 0.053, "electronic_polarisability_Å3_per_formula_unit": 23.3, "electronic_permittivity_tensor": [[2.56, 0, 0], [0, 2.56, 0], [0, 0, 2.56]], "born_charges_e": [{"site": "Rb", "mean": 1.26}, {"site": "Na", "mean": 1.21}, {"site": "Tm", "mean": 3.34}, {"site": "Cl", "mean": -1.18, "tensor": [[-1.85, 0, 0], [0, -0.85, 0], [0, 0, -0.85]]}]}, "ground_state": {"method": "r²SCAN+rVV10", "program": "our DFT code", "energy_above_hull_meV_per_atom": 11, "magnetic_order_without_4f_moments": "none"}, "notes_on_the_results": {"notes": ["The structure's stability wasn't tested in HSE06. In r²SCAN+rVV10 a vibration at Γ is imaginary, at 47i cm⁻¹.", "The remaining notes are on the crystal's structure and ground state.", "The crystal's relaxation began in space group I4/mmm with 10 atoms in the primitive cell, and ended within 0.03 Å of the higher symmetry of space group Fm-3m.", "The crystal lies 11 meV per atom above another structure of this formula, one from Alexandria in space group P2_1/c."]}, "run_times": {"this_property": ["Our DFT code, HSE06 single point (10 atoms, 2×2×2 k-mesh): 7 s on 16 vCPUs (AMD EPYC).", "Our DFT code, HSE06 DFPT permittivity and Born charges with their ground state (10 atoms, 2×2×2 k-mesh, 2×2×2 k-mesh for the field's response in a reduced basis, 6×6×6 k-mesh for the sum of the electric susceptibility, 2×2×2 k-mesh for the exact exchange in that response): 7.0 min on 16 vCPUs (Intel Xeon).", "Together these used 1.9 vCPU-hours."]}}